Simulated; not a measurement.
{"formula": "CaPt2AlSi", "space_group": "I-4m2", "property": "Bader charges", "method": {"name": "r²SCAN, with Bader's analysis of the density", "program": "our DFT code", "known_error": "In our tests on over 100 crystals, our DFT code's and VASP's mean charges of an element differed by 0.01 e in the median, and by about 0.3 e at most, in perchlorates, where our DFT code's match a calculation with all the electrons."}, "notes": ["A Bader charge is not an oxidation state: in a salt it's usually smaller, and in an alloy it also counts how the atoms share the space.", "Our own script averages the atoms' charges, and gives any maximum of the density on a bond between two like atoms of a non-metal or metalloid to those atoms.", "Electrons between the atoms, as in an electride, count as an atom's unless the density has a maximum there.", "The values leave out spin–orbit coupling."], "caution": "The crystal's structure or ground state is in some doubt; see the notes after the results.", "values": {"mean_charges_e": {"Ca": 1.45, "Pt": -2.21, "Al": 2.05, "Si": 0.93}, "mean_basin_volumes_Å3": {"Ca": 13.3, "Pt": 29.5, "Al": 6.1, "Si": 12.9}}, "structure": {"cell": {"a": 4.106, "c": 10.823}, "sites": [["Ca", "2a", 0, 0, 0], ["Pt", "4e", 0, 0, 0.3741], ["Al", "2c", 0, 0.5, 0.25], ["Si", "2d", 0, 0.5, 0.75]], "relaxed_in": "r²SCAN", "starting_structure": "a calculated one from the Alexandria database"}, "ground_state": {"method": "r²SCAN", "program": "our DFT code", "energy_above_hull_meV_per_atom": 70, "magnetic_order": "none"}, "notes_on_the_results": {"notes": ["The remaining notes are on the crystal's structure and ground state.", "Another structure of this formula, one from OQMD in space group P4/nmm, lies 69 meV per atom below the crystal."]}, "run_times": {"this_property": ["Our DFT code, r²SCAN single point with Bader charges (5 atoms, 972 k-points): 21 s on 4 vCPUs (Intel Xeon)."]}}